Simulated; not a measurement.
{"series": "Core levels after adsorption of GaMe3 on bare silicides and aluminides", "what_changes": "the compound", "about": "These values are gathered from the members' own records, and the series may have further members that aren't given here. A pair of members is compared in the methods that have both. The methods disagree on it if two put it in opposite orders, each by more than any stated margin, and it's otherwise too close to tell if one is within that margin. Signs are counted likewise. A percentage is null where the mean size is within the margin. Agreement between methods doesn't show that they're right.", "quantities": [{"quantity": "Ga 2p3/2 binding energy from the Fermi level, in eV", "methods_and_checks": ["Plane-wave PAW DFT in VASP 6.6.1, as the difference of total energies with and without a core hole, corrected on a surface for the hole's periodic images. Each functional takes the same structure, which r²SCAN+rVV10 in our DFT code relaxed, mostly from a learned potential's proposal. Each element's binding energies are tied to one measured line, so the functionals' agreement on their size shows little, and it's their changes between members that test them. The runs have a frozen core, and on our test molecules r²SCAN's 2p shifts of Al, Si, P and S were on average 6 to 7% larger than all-electron PySCF's, by up to 0.6 eV, and some metals' were off by as large a share or more. A small shift whose initial- and final-state parts nearly cancel can be off by a larger one. A member with unlike atoms of an element gives the sort that its note names. Unless the quantity names an element, that atom can be of another element from one member to the next, as the one that binds comes first. Outside metals each face has its own zero, its vacuum level, so a change of binding energy between faces includes that of their potentials, and spectra wouldn't show it as it stands. Members can differ in their site and coverage, and their own records have the known errors."], "members": [{"member": "bare C54-TiSi₂(001)", "note": "2p3/2 of Ga in GaMe3, bonded to 3 C, and to Si and Ti of the surface; its sort is unchecked against measurements", "r²SCAN": 1116.3, "RPBE": 1116.25, "PBEsol": 1116.23}, {"member": "bare NiSi(010), in the setting Pnma, whose b is the shortest axis", "note": "2p3/2 of Ga in GaMe3, bonded to 3 C, and to 2 Ni of the surface; its sort is unchecked against measurements", "r²SCAN": 1116.18, "RPBE": 1116.15, "PBEsol": 1116.13}, {"member": "bare RuAl(110)", "note": "2p3/2 of Ga in GaMe3, bonded to 3 C, and to 2 Ru and Al of the surface; its sort is unchecked against measurements", "r²SCAN": 1116.17, "RPBE": 1116.16, "PBEsol": 1116.14}], "agreement": {"margin": 0.1, "all methods": {"on_each_member's_sign": {"agree": 3, "disagree": 0}, "on_each_pair's_order": {"agree": 0, "disagree": 0, "too_close_to_tell": 3}}, "RPBE against r²SCAN": {"on_each_member's_sign": {"agree": 3, "disagree": 0}, "on_each_pair's_order": {"agree": 0, "disagree": 0, "too_close_to_tell": 3}, "mean_difference": -0.03, "mean_absolute_difference_as_percent_of_the_mean_size": 0.0, "mean_absolute_difference_in_changes_between_members_as_percent_of_their_mean_size": null}, "PBEsol against r²SCAN": {"on_each_member's_sign": {"agree": 3, "disagree": 0}, "on_each_pair's_order": {"agree": 0, "disagree": 0, "too_close_to_tell": 3}, "mean_difference": -0.05, "mean_absolute_difference_as_percent_of_the_mean_size": 0.0, "mean_absolute_difference_in_changes_between_members_as_percent_of_their_mean_size": null}}}, {"quantity": "shift from free GaMe3's Ga bonded to 3 C, in eV", "methods_and_checks": ["Plane-wave PAW DFT in VASP 6.6.1, as the difference of total energies with and without a core hole, corrected on a surface for the hole's periodic images. Each functional takes the same structure, which r²SCAN+rVV10 in our DFT code relaxed, mostly from a learned potential's proposal. Each element's binding energies are tied to one measured line, so the functionals' agreement on their size shows little, and it's their changes between members that test them. The runs have a frozen core, and on our test molecules r²SCAN's 2p shifts of Al, Si, P and S were on average 6 to 7% larger than all-electron PySCF's, by up to 0.6 eV, and some metals' were off by as large a share or more. A small shift whose initial- and final-state parts nearly cancel can be off by a larger one. A member with unlike atoms of an element gives the sort that its note names. Unless the quantity names an element, that atom can be of another element from one member to the next, as the one that binds comes first. Outside metals each face has its own zero, its vacuum level, so a change of binding energy between faces includes that of their potentials, and spectra wouldn't show it as it stands. Members can differ in their site and coverage, and their own records have the known errors."], "members": [{"member": "bare C54-TiSi₂(001)", "note": "2p3/2 of Ga in GaMe3, bonded to 3 C, and to Si and Ti of the surface; counted from free GaMe3's Ga bonded to 3 C; its sort is unchecked against measurements", "r²SCAN": -3.1, "RPBE": -3.1, "PBEsol": -3.0}, {"member": "bare NiSi(010), in the setting Pnma, whose b is the shortest axis", "note": "2p3/2 of Ga in GaMe3, bonded to 3 C, and to 2 Ni of the surface; counted from free GaMe3's Ga bonded to 3 C; its sort is unchecked against measurements", "r²SCAN": -2.26, "RPBE": -2.32, "PBEsol": -2.21}, {"member": "bare RuAl(110)", "note": "2p3/2 of Ga in GaMe3, bonded to 3 C, and to 2 Ru and Al of the surface; counted from free GaMe3's Ga bonded to 3 C; its sort is unchecked against measurements", "r²SCAN": -2.24, "RPBE": -2.27, "PBEsol": -2.13}], "agreement": {"margin": 0.1, "all methods": {"on_each_member's_sign": {"agree": 3, "disagree": 0}, "on_each_pair's_order": {"agree": 2, "disagree": 0, "too_close_to_tell": 1}}, "RPBE against r²SCAN": {"on_each_member's_sign": {"agree": 3, "disagree": 0}, "on_each_pair's_order": {"agree": 2, "disagree": 0, "too_close_to_tell": 1}, "mean_difference": -0.03, "mean_absolute_difference_as_percent_of_the_mean_size": 1.2, "mean_absolute_difference_in_changes_between_members_as_percent_of_their_mean_size": 7.0}, "PBEsol against r²SCAN": {"on_each_member's_sign": {"agree": 3, "disagree": 0}, "on_each_pair's_order": {"agree": 2, "disagree": 0, "too_close_to_tell": 1}, "mean_difference": 0.0867, "mean_absolute_difference_as_percent_of_the_mean_size": 3.4, "mean_absolute_difference_in_changes_between_members_as_percent_of_their_mean_size": 7.0}}}, {"quantity": "C 1s binding energy from the Fermi level, in eV", "methods_and_checks": ["Plane-wave PAW DFT in VASP 6.6.1, as the difference of total energies with and without a core hole, corrected on a surface for the hole's periodic images. Each functional takes the same structure, which r²SCAN+rVV10 in our DFT code relaxed, mostly from a learned potential's proposal. Each element's binding energies are tied to one measured line, so the functionals' agreement on their size shows little, and it's their changes between members that test them. The runs have a frozen core, and on our test molecules r²SCAN's 2p shifts of Al, Si, P and S were on average 6 to 7% larger than all-electron PySCF's, by up to 0.6 eV, and some metals' were off by as large a share or more. A small shift whose initial- and final-state parts nearly cancel can be off by a larger one. A member with unlike atoms of an element gives the sort that its note names. Unless the quantity names an element, that atom can be of another element from one member to the next, as the one that binds comes first. Outside metals each face has its own zero, its vacuum level, so a change of binding energy between faces includes that of their potentials, and spectra wouldn't show it as it stands. Members can differ in their site and coverage, and their own records have the known errors."], "members": [{"member": "bare C54-TiSi₂(001)", "note": "1s of C in GaMe3, bonded to 3 H and Ga, and to Ti of the surface; its sort is unchecked against measurements", "r²SCAN": 284.0, "RPBE": 284.01, "PBEsol": 284.06}, {"member": "bare NiSi(010), in the setting Pnma, whose b is the shortest axis", "note": "1s of C in GaMe3, bonded to 3 H and Ga, and to Ni of the surface; its sort is unchecked against measurements", "r²SCAN": 283.36, "RPBE": 283.44, "PBEsol": 283.49}, {"member": "bare RuAl(110)", "note": "1s of C in GaMe3, bonded to 3 H and Ga, and to Ru of the surface; its sort is unchecked against measurements", "r²SCAN": 283.31, "RPBE": 283.39, "PBEsol": 283.45}], "agreement": {"margin": 0.1, "all methods": {"on_each_member's_sign": {"agree": 3, "disagree": 0}, "on_each_pair's_order": {"agree": 2, "disagree": 0, "too_close_to_tell": 1}}, "RPBE against r²SCAN": {"on_each_member's_sign": {"agree": 3, "disagree": 0}, "on_each_pair's_order": {"agree": 2, "disagree": 0, "too_close_to_tell": 1}, "mean_difference": 0.0567, "mean_absolute_difference_as_percent_of_the_mean_size": 0.0, "mean_absolute_difference_in_changes_between_members_as_percent_of_their_mean_size": 10.1}, "PBEsol against r²SCAN": {"on_each_member's_sign": {"agree": 3, "disagree": 0}, "on_each_pair's_order": {"agree": 2, "disagree": 0, "too_close_to_tell": 1}, "mean_difference": 0.11, "mean_absolute_difference_as_percent_of_the_mean_size": 0.0, "mean_absolute_difference_in_changes_between_members_as_percent_of_their_mean_size": 11.6}}}, {"quantity": "shift from free GaMe3's C bonded to 3 H and Ga, in eV", "methods_and_checks": ["Plane-wave PAW DFT in VASP 6.6.1, as the difference of total energies with and without a core hole, corrected on a surface for the hole's periodic images. Each functional takes the same structure, which r²SCAN+rVV10 in our DFT code relaxed, mostly from a learned potential's proposal. Each element's binding energies are tied to one measured line, so the functionals' agreement on their size shows little, and it's their changes between members that test them. The runs have a frozen core, and on our test molecules r²SCAN's 2p shifts of Al, Si, P and S were on average 6 to 7% larger than all-electron PySCF's, by up to 0.6 eV, and some metals' were off by as large a share or more. A small shift whose initial- and final-state parts nearly cancel can be off by a larger one. A member with unlike atoms of an element gives the sort that its note names. Unless the quantity names an element, that atom can be of another element from one member to the next, as the one that binds comes first. Outside metals each face has its own zero, its vacuum level, so a change of binding energy between faces includes that of their potentials, and spectra wouldn't show it as it stands. Members can differ in their site and coverage, and their own records have the known errors."], "members": [{"member": "bare C54-TiSi₂(001)", "note": "1s of C in GaMe3, bonded to 3 H and Ga, and to Ti of the surface; counted from free GaMe3's C bonded to 3 H and Ga; its sort is unchecked against measurements", "r²SCAN": -1.82, "RPBE": -1.89, "PBEsol": -1.77}, {"member": "bare NiSi(010), in the setting Pnma, whose b is the shortest axis", "note": "1s of C in GaMe3, bonded to 3 H and Ga, and to Ni of the surface; counted from free GaMe3's C bonded to 3 H and Ga; its sort is unchecked against measurements", "r²SCAN": -1.49, "RPBE": -1.58, "PBEsol": -1.45}, {"member": "bare RuAl(110)", "note": "1s of C in GaMe3, bonded to 3 H and Ga, and to Ru of the surface; counted from free GaMe3's C bonded to 3 H and Ga; its sort is unchecked against measurements", "r²SCAN": -1.52, "RPBE": -1.59, "PBEsol": -1.42}], "agreement": {"margin": 0.1, "all methods": {"on_each_member's_sign": {"agree": 3, "disagree": 0}, "on_each_pair's_order": {"agree": 2, "disagree": 0, "too_close_to_tell": 1}}, "RPBE against r²SCAN": {"on_each_member's_sign": {"agree": 3, "disagree": 0}, "on_each_pair's_order": {"agree": 2, "disagree": 0, "too_close_to_tell": 1}, "mean_difference": -0.0767, "mean_absolute_difference_as_percent_of_the_mean_size": 4.8, "mean_absolute_difference_in_changes_between_members_as_percent_of_their_mean_size": 6.1}, "PBEsol against r²SCAN": {"on_each_member's_sign": {"agree": 3, "disagree": 0}, "on_each_pair's_order": {"agree": 2, "disagree": 0, "too_close_to_tell": 1}, "mean_difference": 0.0633, "mean_absolute_difference_as_percent_of_the_mean_size": 3.9, "mean_absolute_difference_in_changes_between_members_as_percent_of_their_mean_size": 18.2}}}, {"quantity": "shift from the substrate's own line, of a surface atom that the species has changed, in eV", "methods_and_checks": ["Plane-wave PAW DFT in VASP 6.6.1, as the difference of total energies with and without a core hole, corrected on a surface for the hole's periodic images. Each functional takes the same structure, which r²SCAN+rVV10 in our DFT code relaxed, mostly from a learned potential's proposal. Each element's binding energies are tied to one measured line, so the functionals' agreement on their size shows little, and it's their changes between members that test them. The runs have a frozen core, and on our test molecules r²SCAN's 2p shifts of Al, Si, P and S were on average 6 to 7% larger than all-electron PySCF's, by up to 0.6 eV, and some metals' were off by as large a share or more. A small shift whose initial- and final-state parts nearly cancel can be off by a larger one. A member with unlike atoms of an element gives the sort that its note names. Unless the quantity names an element, that atom can be of another element from one member to the next, as the one that binds comes first. Outside metals each face has its own zero, its vacuum level, so a change of binding energy between faces includes that of their potentials, and spectra wouldn't show it as it stands. Members can differ in their site and coverage, and their own records have the known errors."], "members": [{"member": "bare C54-TiSi₂(001)", "note": "2p3/2 of surface Ti bonded to H and 8 Si, and to C of the species; its sort is unchecked against measurements", "r²SCAN": 0.67, "RPBE": 0.61, "PBEsol": 0.62}, {"member": "bare NiSi(010), in the setting Pnma, whose b is the shortest axis", "note": "2p3/2 of surface Ni bonded to 4 Si, and to C and Ga of the species; its sort is unchecked against measurements", "r²SCAN": -0.68, "RPBE": -0.66, "PBEsol": -0.65}, {"member": "bare RuAl(110)", "note": "3d5/2 of surface Ru bonded to 6 Al and 4 Ru, and to C and Ga of the species; its sort is unchecked against measurements", "r²SCAN": 0.13, "RPBE": 0.11, "PBEsol": 0.13}], "agreement": {"margin": 0.1, "all methods": {"on_each_member's_sign": {"agree": 3, "disagree": 0}, "on_each_pair's_order": {"agree": 3, "disagree": 0}}, "RPBE against r²SCAN": {"on_each_member's_sign": {"agree": 3, "disagree": 0}, "on_each_pair's_order": {"agree": 3, "disagree": 0}, "mean_difference": -0.02, "mean_absolute_difference_as_percent_of_the_mean_size": 6.8, "mean_absolute_difference_in_changes_between_members_as_percent_of_their_mean_size": 5.9}, "PBEsol against r²SCAN": {"on_each_member's_sign": {"agree": 3, "disagree": 0}, "on_each_pair's_order": {"agree": 3, "disagree": 0}, "mean_difference": -0.00667, "mean_absolute_difference_as_percent_of_the_mean_size": 5.4, "mean_absolute_difference_in_changes_between_members_as_percent_of_their_mean_size": 5.9}}}]}